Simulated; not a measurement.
{"formula": "V4WS8", "space_group": "P6_3/mmc", "property": "band gap", "method": {"name": "HSE06, without phonons or spin–orbit coupling", "program": "dft", "known_error": "In our tests on 44 magnetic insulators of 3d metals, HSE06 missed the measured gap, mostly an edge of absorption, by 0.7 eV on average, and was usually too wide."}, "notes": ["The least direct gap is taken within one spin.", "HSE06's band edges were sought on its k-mesh, at points where the ground state's bands lie at or near their edges, and where its own levels pointed to a narrower gap. So a place that symmetry doesn't fix is usually taken from those bands, and is only rough.", "HSE06 can open a false gap in a magnetic chalcogenide, pnictide or intermetallic compound of V, Cr, Fe, Co or Ni that is really a metal, or make a real gap far too wide: in one of our tests three times the measured one.", "HSE06 with spin–orbit coupling isn't set up here for magnets.", "Spin–orbit coupling, which is left out, may change this gap.", "Coordinates of k are in the reciprocal axes of the conventional cell.", "The remaining notes are on the crystal's structure and ground state.", "The magnetic orders were compared without spin–orbit coupling, which is strong on W, and can change which is lowest.", "r²SCAN can give a metal moments that are too large, or that the real one lacks, and can choose the wrong order."], "caution": "Some of these results are doubtful; see the notes after them.", "values": {"band_gap_eV": 0.34, "gap_type": "between opposite spins", "valence_top_at": "Γ", "conduction_bottom_at": "near k = (0.36, 0.28, 0)", "least_direct_gap_eV": 0.48, "least_direct_gap_at": "near k = (0.36, 0.28, 0)", "band_gap_with_spin_orbit_eV": null}, "structure": {"cell": {"a": 6.439, "c": 11.948}, "sites": [["W", "2a", 0, 0, 0], ["V", "2b", 0, 0, 0.25], ["V", "6h", 0.4916, 0.9832, 0.25], ["S", "4f", "1/3", "2/3", 0.124], ["S", "12k", 0.167, 0.334, 0.6284]], "relaxed_in": "r²SCAN", "starting_structure": "a guess, made by putting other elements into a known structure and scaling its cell"}, "ground_state": {"method": "r²SCAN", "program": "dft", "energy_above_hull_meV_per_atom": 164, "band_gap_eV": 0.0, "band_gap_with_spin_orbit_eV": 0.0, "magnetic_order": "ferrimagnetic", "kind_of_order_is_decided_in_this_method": false}, "notes_on_the_results": {"notes": ["The valence top is in the minority spin, and the conduction bottom in the other.", "The moments change markedly in HSE06: one on V is 0.93 μB, against 0.11 μB in r²SCAN.", "The remaining notes are on the crystal's structure and ground state.", "The magnetic order is undecided, since the lowest states are too close to rank with confidence.", "In its magnetic order, a distortion shifts atoms by up to 0.01 Å, which is averaged out in the structure that is given.", "The ground state's bands, in r²SCAN, touch or overlap only slightly, and that functional can close a real gap.", "Spin–orbit coupling takes the ground state's density of states at the Fermi level from 0.07 to 0.10 per eV per atom."]}, "run_times": {"this_property": ["HSE06 single point with band energies, 4 runs (26 atoms, 75 k-points, spin-polarised): from 4.9 min (bands at 9 k-points) to 8.7 min (bands at 13 k-points) on 32 vCPUs, summing to 24 min.", "PBEsol+U single point, 6 runs (26 atoms, 12 k-points, spin-polarised): 27 s to 2.9 min each on 4 vCPUs (AMD EPYC), summing to 8.1 min.", "PBEsol+U search for the lowest filling of the orbitals (26 atoms, 12 k-points, spin-polarised, light settings): 7.0 min on 4 vCPUs (AMD EPYC).", "HSE06 single point (26 atoms, 75 k-points, spin-polarised): 3.3 min on 32 vCPUs (Intel Xeon).", "Together these used 16 vCPU-hours."]}}